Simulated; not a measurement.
{"formula": "C12H18MnO14S2", "space_group": "P-1", "property": "magnetic ordering temperature, exchange couplings and magnons", "method": {"name": "r²SCAN+U+rVV10 (U = 1.7 eV on Mn) fit to collinear orders' energies, with a classical Monte Carlo", "program": "The DFT code and UppASD 6.0.2", "known_error": "On oxides and fluorides with a U it was mostly too low, and came within a quarter of the measured ordering temperature for 7 of 9 in our first test but only 1 of 11 in a second, where it gave 0.1 to 2 times the measured one, and it was far too high for a ferromagnetic iodide."}, "notes": ["These values belong to the calculated collinear order, which may well not be the real one, and another order would have others.", "The couplings are from the energies of collinear orders, with the relaxed crystal held. 14 runs were made, in cells of up to 94 atoms. The k-meshes have 12 points.", "The model leaves out anisotropy, which can hold a collinear order against a small gain.", "The Curie–Weiss temperature is much rougher than an ordering temperature, and can have the wrong sign where couplings compete.", "A coupling's neighbours are the number of such pairs that an atom of its first site has, on average.", "With the same couplings, quantum spins S would have mean-field and Curie–Weiss temperatures (S + 1)/S times as large as these classical ones.", "With a U the couplings and magnons may still be too strong. Classical spins order too low, which can hide that in the temperature.", "The remaining notes are on the crystal's structure and ground state.", "In our tests on oxides of divalent Mn or Ni, the gap in r²SCAN with a U was mostly too narrow, by up to 1.8 eV.", "r²SCAN+U+rVV10 can choose the wrong magnetic order, or give one to a crystal that really has none."], "caution": "Some of these results are doubtful; see the notes after them.", "structure": {"cell": {"a": 6.432, "b": 8.048, "c": 9.721, "alpha": 65.9, "beta": 86.64, "gamma": 79.98}, "sites": [["Mn", "1a", 0, 0, 0], ["H", "2i", -0.0042, 0.4672, 0.7415], ["H", "2i", 0.0759, 0.0703, 0.2548], ["H", "2i", 0.1243, 0.0321, 0.7074], ["H", "2i", 0.2422, 0.55, 0.9009], ["H", "2i", 0.3315, 0.1746, 0.0144], ["H", "2i", 0.3053, 0.74, 0.1816], ["H", "2i", 0.2906, 0.1583, 0.4319], ["H", "2i", 0.3227, 0.7155, 0.031], ["H", "2i", 0.3595, 0.1476, 0.8612], ["C", "2i", 0.1257, 0.5429, 0.6997], ["C", "2i", 0.2558, 0.5872, 0.7811], ["C", "2i", 0.3997, 0.7119, 0.5418], ["C", "2i", 0.4133, 0.6847, 0.6925], ["C", "2i", 0.4383, 0.2509, 0.2371], ["C", "2i", 0.4715, 0.2027, 0.5912], ["O", "2i", 0.0248, 0.9754, 0.786], ["O", "2i", 0.2216, 0.7262, 0.1072], ["O", "2i", 0.269, 0.1283, 0.9502], ["O", "2i", 0.2837, 0.1731, 0.3159], ["O", "2i", 0.3116, 0.1374, 0.5741], ["O", "2i", 0.4614, 0.2712, 0.1044], ["O", "2i", 0.4774, 0.8012, 0.2855], ["S", "2i", 0.1917, 0.6207, 0.5147]], "relaxed_in": "r²SCAN+U+rVV10 (U = 1.7 eV on Mn)", "starting_structure": "a measured one from the Crystallography Open Database"}, "values": {"curie_temperature_K": null, "mean_field_temperature_K": null, "curie_weiss_temperature_K": -0.11, "model_keeps_the_order": false, "magnon_bandwidth_meV": null, "mean_spins_with_what_they_induce_μB": {"Mn": 5.0}, "chief_couplings": [{"pair": "Mn–Mn", "distance_Å": 6.43, "neighbours": 2, "J_meV": -0.01}, {"pair": "Mn–Mn", "distance_Å": 8.05, "neighbours": 2, "J_meV": 0.0}, {"pair": "Mn–Mn", "distance_Å": 9.39, "neighbours": 2, "J_meV": 0.0}, {"pair": "Mn–Mn", "distance_Å": 9.72, "neighbours": 2, "J_meV": 0.0}]}, "ground_state": {"method": "r²SCAN+U+rVV10", "program": "dft", "energy_above_hull_meV_per_atom": 106, "magnetic_order": "ferromagnetic", "kind_of_order_is_decided_in_this_method": false}, "notes_on_the_results": {"notes": ["They are fitted to E = −Σ J e·e over pairs of unit vectors, so a positive J favours parallel spins. There are 4 couplings, out to 9.7 Å, which take in those of longer bonds. The fit misses the energies by 0.00 meV per spin, where those energies span 0.03 meV per spin.", "All of one atom's couplings add up to: Mn −0.03 meV.", "Cooled in UppASD, the model ends in another collinear order, 0.03 meV per spin below this order. In that state the Mn–Mn pairs at 6.43 Å that are parallel in this order have a mean cosine of −1.00, and the Mn–Mn pairs at 9.72 Å that are parallel in this order have a mean cosine of −1.00.", "In a classical Monte Carlo (UppASD) the cooled state orders at 0.04 K, against 0.11 K in mean field. Since that state isn't the collinear order that was calculated, neither of its temperatures is given as a value.", "The remaining notes are on the crystal's structure and ground state.", "Its volume ends 8% smaller than in the measured structure from which it began. The calculation leaves out thermal and zero-point expansion.", "The magnetic order is undecided, since the lowest states are too close to rank with confidence."]}, "run_times": {"this_property": ["r²SCAN+U+rVV10 single point, 14 runs (94 atoms, 12 k-points, spin-polarised): 11 to 33 s each on 16 vCPUs, summing to 4.4 min.", "UppASD, classical Heisenberg Monte Carlo temperature scan with the model's ground state (1 spin and 4 couplings per cell, supercells of some thousands of spins): 36 s on 16 vCPUs (AMD EPYC).", "Together these used 81 vCPU-minutes."]}}